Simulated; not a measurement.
{"formula": "ZnTe", "space_group": "F-43m", "property": "a dopant's or impurity's charge states, levels and formation energy", "of": {"defect": "interstitial Ti"}, "series": ["Guests between the atoms in ZnTe (F-43m)", "Ti between the atoms in different crystals"], "results": {"r²SCAN+rVV10": {"method": {"name": "r²SCAN+rVV10 supercell at one k-point, searched from several starting structures in PBEsol, corrected for its size, and set against HSE06's band edges, with the energies of the states that are stable or nearly so from a larger supercell of 128 atoms", "program": "VASP 6.6.1 for the supercells and the alignment of the band edges, and our DFT code for the host's permittivities, gap in HSE06 and competing phases, with our own scripts for the search, the relaxations and the size correction", "known_error": "As it's run here, against 10 measured levels of interstitials (all in Si or Ge), this method was 0.08 eV off on average, or 7% of the gap (18% at worst), where guessing mid-gap is 27% off. Any that it didn't find in the gap (2) count as at its edge. That passed our mark. The tests of the method as it's run here weren't blind: the calculation, and our rules for which values count, were refined after results on those cases had been seen, though nothing was fitted to them. Formation energies were checked only for 8 interstitial 3d metals in Si, and were 0.43 eV (16%) from measured ones on average, and mostly too low.", "formation_energies": "They are VASP's, all lowered by 0.07 eV, which is our DFT code's difference from it on single points at a charge of +1, each with its own elements. That is because VASP's PAW files here are lighter."}, "values": {"host_band_gap_in_HSE06_eV": 2.32, "stable_charges": [2, 1, 0], "further_charges_may_be_stable": true, "transition_levels": [{"charges": "+2/+1", "above_valence_band_eV": 0.74, "below_conduction_band_eV": 1.58}, {"charges": "+1/0", "above_valence_band_eV": null, "below_conduction_band_eV": null}], "formation_energy_with_fermi_level_at_valence_band_top_eV": {"+4": 1.03, "+3": 0.47, "+2": 0.12, "+1": 0.86, "0": null}, "formation_energy_with_fermi_level_in_mid_gap_eV": 2.02, "growth_for_these_energies": {"favours_the_defect": "most", "chemical_potentials_from_elements_at_0_K_eV": {"Ti": -0.75}, "in_equilibrium_with": ["solid TiZn₂ from the Materials Project", "solid Ti₃Te₄ from the Materials Project"]}, "unpaired_electrons": {"+2": 2, "+1": 3}, "capture_of_a_carrier": {"charge_before": 2, "captures": "electron", "zero_phonon_line_eV": 1.58, "relaxation_energy_eV": 0.13, "mean_phonon_energy_meV": 21, "huang_rhys_factor": 6.1, "classical_barrier_to_nonradiative_capture_eV": 4.17, "emission_peak_if_radiative_eV": 1.45, "emission_width_at_300_K_eV": 0.2}}, "bader_charges": {"method": "Bader's partition of r²SCAN+rVV10's density in our DFT code, on VASP's structures and spins, in units of e. They are usually much smaller than formal charges.", "by_the_cell's_charge": {"+2": {"guest": 1.26, "nearest_neighbours": [{"element": "Zn", "count": 4, "mean_charge": 0.52, "in_the_perfect_crystal": 0.6}, {"element": "Te", "count": 6, "mean_charge": -0.65, "in_the_perfect_crystal": -0.6}]}, "+1": {"guest": 1.05, "nearest_neighbours": [{"element": "Zn", "count": 4, "mean_charge": 0.5, "in_the_perfect_crystal": 0.6}, {"element": "Te", "count": 6, "mean_charge": -0.66, "in_the_perfect_crystal": -0.6}]}}}, "second_code": {"method": "Our DFT code repeated the stable states in r²SCAN+rVV10 as single points on VASP's structures and spins, with its own PAW files and its own energies of the elements. It then searched each for a lower electronic state, with the spin free and the atoms held. The structures, the band edges, any change in a larger supercell and any hydrogen-like estimate are taken from the first calculation, so those aren't checked.", "levels_above_valence_band": {"(+2/+1)": {"VASP_eV": 0.74, "dft_eV": 0.77, "difference_as_percent_of_the_gap": 1.0}}, "formation_energy_from_the_elements_in_mid_gap": {"VASP_eV": 1.35, "dft_eV": 1.28, "difference_as_percent": -5.6}, "search_by_charge": {"+2": "It found no state more than 0.05 eV lower.", "+1": "It found no state more than 0.05 eV lower."}}}, "HSE06": {"method": {"name": "HSE06 supercell at one k-point, with the atoms relaxed from where r²SCAN+rVV10 left them after a search in PBEsol, and also from where the other hybrid did, and corrected for its size, with r²SCAN+rVV10's changes of energy in a larger supercell of 128 atoms", "program": "Our DFT code, after the semilocal runs in VASP 6.6.1, with our own scripts for the search, the relaxations and the size correction", "known_error": "As it's run here, against 9 measured levels of interstitials (all in Si or Ge), this method was 0.13 eV off on average, or 12% of the gap (28% at worst), where guessing mid-gap is 26% off. Any that it didn't find in the gap (2) count as at its edge. That missed our pass mark, since it lacked over a fifth of the levels. It gave no value for 1 more. The tests of the method as it's run here weren't blind: the calculation, and our rules for which values count, were refined after results on those cases had been seen, though nothing was fitted to them."}, "values": {"host_band_gap_eV": 2.32, "stable_charges": [2, 1, 0], "further_charges_may_be_stable": true, "transition_levels": [{"charges": "+2/+1", "above_valence_band_eV": 0.9, "below_conduction_band_eV": 1.43}, {"charges": "+1/0", "above_valence_band_eV": null, "below_conduction_band_eV": null}], "capture_of_a_carrier": {"charge_before": 2, "captures": "electron", "zero_phonon_line_eV": 1.43, "relaxation_energy_eV": 0.14, "mean_phonon_energy_meV": 21, "huang_rhys_factor": 6.9, "classical_barrier_to_nonradiative_capture_eV": 2.87, "emission_peak_if_radiative_eV": 1.28, "emission_width_at_300_K_eV": 0.21}}}, "DD-RSH-CAM": {"method": {"name": "DD-RSH-CAM supercell at one k-point, with the atoms relaxed from where r²SCAN+rVV10 left them after a search in PBEsol, and corrected for its size, with r²SCAN+rVV10's changes of energy in a larger supercell of 128 atoms", "program": "Our DFT code, after the semilocal runs in VASP 6.6.1, with our own scripts for the search, the relaxations and the size correction", "known_error": "As it's run here, against 9 measured levels of interstitials (all in Si or Ge), this method was 0.23 eV off on average, or 20% of the gap (54% at worst), and mostly too high, where guessing mid-gap is 26% off. Any that it didn't find in the gap (2) count as at its edge. That missed our pass mark, since it lacked over a fifth of the levels. It gave no value for 1 more. The tests of the method as it's run here weren't blind: the calculation, and our rules for which values count, were refined after results on those cases had been seen, though nothing was fitted to them."}, "values": {"host_band_gap_eV": 2.81, "further_charges_may_be_stable": true, "transition_levels": [{"charges": "+2/+1", "above_valence_band_eV": 1.28, "below_conduction_band_eV": 1.52}, {"charges": "+1/0", "above_valence_band_eV": null, "below_conduction_band_eV": null}], "capture_of_a_carrier": {"charge_before": 2, "captures": "electron", "zero_phonon_line_eV": 1.52, "relaxation_energy_eV": 0.16, "mean_phonon_energy_meV": 22, "huang_rhys_factor": 7.4, "classical_barrier_to_nonradiative_capture_eV": 2.91, "emission_peak_if_radiative_eV": 1.36, "emission_width_at_300_K_eV": 0.22}}}}, "formation_energy_from_the_elements_in_mid_gap": {"about": "The guest comes from its element at 0 K, and any atom that it replaces returns to its own, so no compound limits their chemical potentials. The Fermi level is in the middle of HSE06's gap, and each method has its own lowest charge there. The elements have r²SCAN's structures and magnetic orders in each method, but for weak moments and moves worth under 0.05 eV, and any change that r²SCAN found in a larger supercell is added in each. Unless it's noted otherwise, the r²SCAN and rev-vdW-DF2 values are VASP's, shifted by our DFT code's difference from it on single points in r²SCAN. The HSE06 value comes from the same code and supercells as its levels, with no dispersion forces. The rev-vdW-DF2 value comes from single points in VASP on r²SCAN's structures and spins, at each charge within 0.5 eV of the lowest in r²SCAN. HSE06's and rev-vdW-DF2's formation energies haven't been checked against measurements.", "r²SCAN+rVV10": {"program": "VASP, shifted towards our DFT code", "charge": 1, "energy_eV": 1.28}, "HSE06": {"no_value": "It isn't settled in this method."}, "rev-vdW-DF2": {"program": "VASP, shifted towards our DFT code", "charge": 1, "energy_eV": 1.71}, "agreement": {"on_the_sign": "they agree", "spread_eV": 0.43, "spread_as_percent_of_the_mean_size": 29}}, "explaining_quantities": {"about": "These are for the first supercell, and the charges that came out stable, except those whose energy is only an estimate. Each functional relaxes from the last one's structure, and stops once it's predicted to gain under 8 meV more (16 in r²SCAN, after its first step), so distances may be a few hundredths of an Å off its own minimum, or still the last one's. One k-point can split bonds that should be equal, by as much as 6% for a soft centre in a narrow gap, and so a splitting of that size doesn't show a real distortion. A guest's move off its site may be false too. Orbitals are Kohn–Sham ones at the supercell's one k-point, which misses the band edges, and count from that functional's own valence-band top with no correction for the cell's charge, so they aren't transition levels. The nearest atoms needn't all be bonded.", "host_band_edges_on_r²SCAN+rVV10's_structure_with_the_mean_potentials_aligned": {"r²SCAN+rVV10": {"valence_band_top_eV": 0.0, "conduction_band_bottom_eV": 1.84}, "HSE06": {"valence_band_top_eV": -0.28, "conduction_band_bottom_eV": 2.05}}, "host_static_permittivity_in_r²SCAN_principal_values": [10.3, 10.3, 10.3], "r²SCAN+rVV10": {"moments_and_shares": "within VASP's atomic spheres", "by_charge": {"+2": {"nearest_atoms_Å": {"Zn": [2.79, 2.79, 2.83, 2.84], "Te": [2.99, 3.03, 3.03, 3.05, 3.05, 3.06]}, "largest_move_of_a_host_atom_Å": 0.23, "the_cell's_moment_μB": 2, "moment_on_the_guest_μB": 1.54, "highest_filled_orbital": {"eV": 0.12, "percent_on_the_guest": 74}, "lowest_empty_orbital": {"eV": 0.88, "percent_on_the_guest": 79}}, "+1": {"nearest_atoms_Å": {"Zn": [2.76, 2.76, 2.77, 2.77], "Te": [3.06, 3.06, 3.06, 3.06, 3.06, 3.07]}, "largest_move_of_a_host_atom_Å": 0.14, "the_cell's_moment_μB": 3, "moment_on_the_guest_μB": 1.92, "highest_filled_orbital": {"eV": 0.92, "percent_on_the_guest": 76}, "lowest_empty_orbital": {"eV": 2.36, "percent_on_the_guest": 27}}}}, "HSE06": {"moments_and_shares": "Hirshfeld's and Voronoi's, in our DFT code", "by_charge": {"+2": {"nearest_atoms_Å": {"Zn": [2.83, 2.83, 2.83, 2.87], "Te": [2.98, 3.0, 3.0, 3.04, 3.04, 3.04]}, "largest_move_of_a_host_atom_Å": 0.25, "the_cell's_moment_μB": 2, "moment_on_the_guest_μB": 1.65, "highest_filled_orbital": {"eV": -0.21, "percent_on_the_guest": 10}, "lowest_empty_orbital": {"eV": 1.83, "percent_on_the_guest": 59}}, "+1": {"nearest_atoms_Å": {"Zn": [2.78, 2.78, 2.79, 2.79], "Te": [3.02, 3.03, 3.03, 3.03, 3.03, 3.04]}, "largest_move_of_a_host_atom_Å": 0.16, "the_cell's_moment_μB": 3, "moment_on_the_guest_μB": 2.11, "highest_filled_orbital": {"eV": 0.82, "percent_on_the_guest": 63}, "lowest_empty_orbital": {"eV": 2.95, "percent_on_the_guest": 5}}}}, "DD-RSH-CAM": {"moments_and_shares": "Hirshfeld's and Voronoi's, in our DFT code", "by_charge": {"+2": {"nearest_atoms_Å": {"Zn": [2.85, 2.85, 2.86, 2.89], "Te": [2.99, 2.99, 2.99, 3.02, 3.03, 3.03]}, "largest_move_of_a_host_atom_Å": 0.27, "the_cell's_moment_μB": 2, "moment_on_the_guest_μB": 1.7, "highest_filled_orbital": {"eV": -0.22, "percent_on_the_guest": 1}, "lowest_empty_orbital": {"eV": 2.47, "percent_on_the_guest": 49}}, "+1": {"nearest_atoms_Å": {"Zn": [2.79, 2.79, 2.8, 2.8], "Te": [3.03, 3.03, 3.03, 3.03, 3.03, 3.04]}, "largest_move_of_a_host_atom_Å": 0.17, "the_cell's_moment_μB": 3, "moment_on_the_guest_μB": 2.17, "highest_filled_orbital": {"eV": 0.75, "percent_on_the_guest": 64}, "lowest_empty_orbital": {"eV": 3.35, "percent_on_the_guest": 8}}}}}, "structure": {"host": {"relaxed_in": "r²SCAN+rVV10", "relaxed_by": "our DFT code", "cell": {"a": 6.081}, "sites": [["Zn", "4a", 0, 0, 0], ["Te", "4c", 0.25, 0.25, 0.25]], "starting_structure": "a measured one from the Crystallography Open Database"}, "defect_in_r²SCAN+rVV10": {"supercell_vectors_Å": [[9.122, 0.0, -9.122], [0.0, 9.122, -9.122], [9.122, 9.122, 0.0]], "the_16_nearest_atoms_from_the_guest_by_charge_Å": {"+2": [["Zn", -1.61, 1.63, -1.59], ["Zn", 1.6, 1.63, 1.61], ["Zn", -1.66, -1.59, 1.66], ["Zn", 1.66, -1.6, -1.66], ["Te", 0.0, -2.99, 0.0], ["Te", 0.01, -0.01, -3.03], ["Te", 3.03, -0.01, -0.01], ["Te", -0.01, -0.01, 3.05], ["Te", -3.05, 0.0, 0.01], ["Te", 0.0, 3.06, 0.0], ["Zn", -1.55, -4.55, -1.54], ["Zn", 1.55, -4.55, 1.56], ["Zn", -1.56, -1.53, -4.58], ["Zn", 4.58, -1.53, 1.56], ["Zn", -4.59, -1.54, -1.55], ["Zn", 4.58, 1.57, -1.55]], "+1": [["Zn", 1.59, 1.6, 1.59], ["Zn", -1.59, 1.6, -1.59], ["Zn", -1.6, -1.6, 1.6], ["Zn", 1.6, -1.6, -1.6], ["Te", 0.0, 3.06, 0.0], ["Te", 3.06, -0.01, 0.0], ["Te", -3.06, -0.01, 0.0], ["Te", 0.0, -0.01, 3.06], ["Te", 0.0, -3.06, 0.0], ["Te", 0.0, -0.01, -3.07], ["Zn", -1.54, -4.57, -1.54], ["Zn", 1.54, -4.57, 1.54], ["Zn", -4.57, -1.54, -1.54], ["Zn", -1.54, -1.54, -4.57], ["Zn", 4.57, -1.54, 1.54], ["Zn", 1.54, 1.54, -4.58]]}}}, "notes": {"on all the methods": ["Charges from +4 to −4 were calculated, in a supercell of 54 atoms whose images lie 12.9 Å apart. There, at one mean-value k-point, away from Γ, VASP relaxed 115 defect structures with PBEsol, and then, with r²SCAN+rVV10, the best at each charge that the defect held. A relaxation stops, often at its first step in the second functional, once it is predicted to gain under 4 meV more in the first or 8 meV in the second (16 after its first step), and that gain is counted. One that runs out of steps may have up to 50 meV left. The size correction (after Kumagai and Oba) uses a static permittivity of 10.3. Of the structures in PBEsol, 60 began from random places, at charges of +3, +2, +1, 0 and −2, and four of these came to no usable end. Where PBEsol left other forms near the best there, the lowest few were relaxed in r²SCAN+rVV10 too. Last, 15 in PBEsol began from the best structure of a nearby charge. That stage found no clearly lower state that is counted.", "Only its likeliest places and some random ones were calculated, so a lower one may have been missed.", "A guest that takes a host atom's site, and leaves that atom between the others, can count as this defect too, but the search often misses such forms. The values aren't compared with those of the two as separate defects, which may cost less.", "Only the nearest neighbours are listed, so longer bonds may be left out.", "Every value leaves out spin–orbit coupling, which in r²SCAN+rVV10 narrows the host's gap by 0.27 eV (15%).", "The host was relaxed with its symmetry kept. On a coarser k-mesh that both codes took, VASP's gap with the supercell's PAW files differs from our DFT code's in HSE06 by −0.140 eV (−6.0%), and in DD-RSH-CAM by −0.109 eV (−3.9%). The conduction-band bottom is set by our DFT code's gap, so depths below it from VASP's cells would change by as much against VASP's own.", "DD-RSH-CAM's share of exact exchange comes from the electronic permittivity in r²SCAN, and wasn't made self-consistent. Fitted to the screening in the random-phase approximation on r²SCAN's bands, its inverse range is 1.19 Å⁻¹.", "The search can still miss a lower structure. In 91 settled defects of a random sample, twelve further random starting structures at each charge that they held lowered the least energy at some Fermi level by over 0.1 eV in 11, in r²SCAN's first supercell. The median of those falls was 0.4 eV (17% of the gap), and the largest 1.9 eV. Counting unstable charges too, 27 of 424 states fell by over 0.1 eV. This record's values include no such further random structures.", "To scale any error here, 0.1 eV is 4.3% of this crystal's gap in HSE06. The tests and other runs of ours that the methods' notes cite mostly used earlier builds of the programs."], "on r²SCAN+rVV10": ["Aligned by the mean electrostatic potential, HSE06's valence-band top lies 0.28 eV below r²SCAN+rVV10's, and its conduction-band bottom 0.21 eV above r²SCAN+rVV10's, whose gap is 1.84 eV with the supercell's settings. Unless it is said below, a deep level stays put while those edges move, so its depth changes by that edge's shift.", "With r²SCAN+rVV10, VASP also relaxed the states that are stable or nearly so in a larger supercell, of 128 atoms whose images lie 17.2 Å apart, and corrected them likewise. That changed their energies by −0.02 eV at +2, 0.00 eV at +1 and +0.01 eV at 0. The results include those changes, while the structures and the relaxation that follows a capture are the first cell's. Any other charge takes the change of the nearest one that was repeated. Counting from the valence-band top, the first cell alone gave (+2/+1) at 0.72 eV; (+1/0) not settled.", "The level (+1/0) isn't given: a further electron may well be held like the one before it, but this method can't show how deeply. It isn't known whether the defect can turn negative.", "At a charge of +2, with two unpaired electrons and 92% of the atoms' spin on one Ti, it has 4 Zn at 2.79 to 2.84 Å and 6 Te at 2.99 to 3.06 Å. At a charge of +1, with three unpaired electrons and 85% of the atoms' spin on one Ti, it has 4 Zn at 2.77 Å and 6 Te at 3.06 Å.", "From its element at 0 K, whatever else that would form, it costs 0.75 eV less.", "At a charge of +2 the defect can capture an electron from the conduction-band bottom, which frees 1.58 eV. The atoms then move, by 1.7 amu^½ Å in mass-weighted distance, and give 0.13 eV to phonons, so the emission peaks at 1.45 eV. Of that relaxation, 0.05 eV is the correction for the cell's size, mostly for the ions' polarisation beyond it. The motion and its forces are only those within the cell. By the forces that set off that motion, the phonons' mean energy is 21 meV, and so the Huang–Rhys factor is 6.1. That makes the band 0.12 eV wide at half its height in the cold, and 0.20 eV at 300 K. The two states' parabolas cross 4.2 eV up, which is the classical barrier to capture without light. Any error in HSE06's gap passes into these energies. Stiff modes rule the phonons' mean energy, so the Huang–Rhys factor is a lower bound. This isn't the light of a transition within Ti's own d or f shells, which wasn't calculated. In our tests of an earlier version of this method in GaN, emission peaks were 0.15 to 0.9 eV too low, or 4 to 26% of its gap.", "Where Ti has a partly filled d or f shell, its levels are less sure, since r²SCAN misplaces such a shell.", "These further numbers aren't settled. By r²SCAN+rVV10's own states, at +4, +3, +2, +1, 0, −1, −2, −3 and −4, (+1/0) lies 0.05 eV inside the conduction band.", "These numbers aren't settled, and are only for information. With the Fermi level at the valence-band top, the formation energy came out at 3.17 eV or less at a charge of 0. A bound isn't a run's energy, but that of the next charge with a weakly bound carrier added.", "With the Fermi level at the valence-band top, the formation energy is 6.13 eV at a charge of −1, 8.27 eV at −2, 10.68 eV at −3 and 14.95 eV at −4. By these runs those charges are never stable, and in a larger cell the defect may not keep them.", "The size correction reaches 2.9 eV in the first supercell, so the energy at a charge of +4 and +3 is less sure.", "The chemical potentials rest on energies at 0 K in r²SCAN+rVV10, by our DFT code, of the elements, the host and any competing phases, each relaxed within its symmetry and searched for lower magnetic states in small cells. Those phases were picked from lists of known and predicted crystals by earlier calculations and learned potentials' estimates, so one may have been missed. Unmeasured cells that seem to be only the host with a little of the guest weren't counted."], "on HSE06": ["Our DFT code then relaxed the perfect cell and twelve of the defect's structures in HSE06, on the same lattice but without dispersion forces. The perfect cell's atoms hardly moved. The valence-band top is the perfect cell's highest level, moved by HSE06's step from its k-point to the true top, and the gap of 2.3 eV is HSE06's by our DFT code.", "At each structure's end our DFT code searched for a lower electronic state, with the net spin free. The atoms were held in that search, so it can miss a state that is lower only once they have moved. For the states that count it found none more than 0.03 eV lower.", "At a charge of −1 the defect was also relaxed from the structure and spin that it has in DD-RSH-CAM, which gave the state that counts, whose gain on relaxing is from there. At a charge of −2 the defect was also relaxed from the structure and spin that it has in DD-RSH-CAM, which gave no clearly lower state that it holds tightly.", "With r²SCAN+rVV10, VASP also relaxed the states that are stable or nearly so in a larger supercell, of 128 atoms whose images lie 17.2 Å apart, and corrected them likewise. That changed their energies by −0.02 eV at +2, 0.00 eV at +1 and +0.01 eV at 0. HSE06 wasn't run in that cell, and its energies at those charges are given the same changes. Any other charge takes the change of the nearest one that was repeated.", "As the Fermi level rises through the gap, the defect's charge goes from +2 to +1, then 0. (+2/+1) lies 0.90 eV above the valence-band top and 1.43 eV below the conduction-band bottom. (+1/0) isn't settled: at a charge of 0, a further electron may well be held like the one before it, but this method can't show by how much. It isn't known whether the defect can turn negative.", "Counting from the valence-band top, the study from r²SCAN+rVV10's energies, in the same gap, has (+2/+1) at 0.74 eV; (+1/0) not settled.", "At a charge of +2, with two unpaired electrons and 82% of the atoms' spin on one Ti, it has 4 Zn at 2.83 to 2.87 Å and 6 Te at 2.98 to 3.04 Å. At a charge of +1, with three unpaired electrons and 70% of the atoms' spin on one Ti, it has 4 Zn at 2.79 Å and 6 Te at 3.03 Å.", "The defect's own relaxation in HSE06 gained 0.03 eV at +4, 0.03 eV at +3, 0.02 eV at +2, 0.01 eV at +1, 0.01 eV at 0, 0.04 eV at −1, 0.13 eV at −2, 0.05 eV at −3 and 0.82 eV at −4.", "At a charge of +2 the defect can capture an electron from the conduction-band bottom, which frees 1.43 eV. The atoms then move, by 1.7 amu^½ Å in mass-weighted distance, and give 0.14 eV to phonons, so the emission peaks at 1.28 eV. Of that relaxation, 0.04 eV is the correction for the cell's size, mostly for the ions' polarisation beyond it. The motion and its forces are only those within the cell. By the forces that set off that motion, the phonons' mean energy is 21 meV, and so the Huang–Rhys factor is 6.9. That makes the band 0.13 eV wide at half its height in the cold, and 0.21 eV at 300 K. The two states' parabolas cross 2.9 eV up, which is the classical barrier to capture without light. Any error in HSE06's gap passes into these energies. Stiff modes rule the phonons' mean energy, so the Huang–Rhys factor is a lower bound. This isn't the light of a transition within Ti's own d or f shells, which wasn't calculated. This hybrid's light, as it's calculated here, wasn't checked against measurement.", "Where Ti has a partly filled d or f shell, its levels are less sure, since its starting structures and spins come from semilocal functionals, and a hybrid too can misplace such a shell.", "These further numbers aren't settled. By HSE06's own states, at +4, +3, +2, +1, 0, −1, −2, −3 and −4, (+1/0) lies 0.25 eV inside the conduction band."], "on DD-RSH-CAM": ["Our DFT code then relaxed the perfect cell and eleven of the defect's structures in DD-RSH-CAM, on the same lattice but without dispersion forces. The perfect cell's atoms hardly moved. The valence-band top is the perfect cell's highest level, moved by DD-RSH-CAM's step from its k-point to the true top, and the gap of 2.8 eV is DD-RSH-CAM's by our DFT code. DD-RSH-CAM's share of exact exchange falls from 100% at short range to 13% at long range, which is the inverse of the crystal's electronic permittivity, and is half way between at 0.4 Å.", "At each structure's end our DFT code searched for a lower electronic state, with the net spin free. The atoms were held in that search, so it can miss a state that is lower only once they have moved. For the states that count it found none more than 0.03 eV lower.", "With r²SCAN+rVV10, VASP also relaxed the states that are stable or nearly so in a larger supercell, of 128 atoms whose images lie 17.2 Å apart, and corrected them likewise. That changed their energies by −0.02 eV at +2, 0.00 eV at +1 and +0.01 eV at 0. DD-RSH-CAM wasn't run in that cell, and its energies at those charges are given the same changes. Any other charge takes the change of the nearest one that was repeated.", "As the Fermi level rises through the gap, the defect's charge goes from +2 to +1, then 0. (+2/+1) lies 1.28 eV above the valence-band top and 1.52 eV below the conduction-band bottom. (+1/0) isn't settled: at a charge of 0, a further electron may well be held like the one before it, but this method can't show by how much. It isn't known whether the defect can turn negative.", "Counting from the valence-band top, the study from r²SCAN+rVV10's energies, in HSE06's gap of 2.3 eV, has (+2/+1) at 0.74 eV; (+1/0) not settled. That puts (+2/+1) 1.58 eV below HSE06's conduction-band bottom.", "At a charge of +2, with two unpaired electrons and 85% of the atoms' spin on one Ti, it has 4 Zn at 2.85 to 2.89 Å and 6 Te at 2.99 to 3.03 Å. At a charge of +1, with three unpaired electrons and 72% of the atoms' spin on one Ti, it has 4 Zn at 2.80 Å and 6 Te at 3.03 Å.", "The defect's own relaxation in DD-RSH-CAM gained 0.04 eV at +4, 0.08 eV at +3, 0.05 eV at +2, 0.03 eV at +1, 0.04 eV at 0, 0.23 eV at −1, 0.31 eV at −2, 0.17 eV at −3 and 0.48 eV at −4.", "At a charge of +2 the defect can capture an electron from the conduction-band bottom, which frees 1.52 eV. The atoms then move, by 1.9 amu^½ Å in mass-weighted distance, and give 0.16 eV to phonons, so the emission peaks at 1.36 eV. Of that relaxation, 0.05 eV is the correction for the cell's size, mostly for the ions' polarisation beyond it. The motion and its forces are only those within the cell. By the forces that set off that motion, the phonons' mean energy is 22 meV, and so the Huang–Rhys factor is 7.4. That makes the band 0.14 eV wide at half its height in the cold, and 0.22 eV at 300 K. The two states' parabolas cross 2.9 eV up, which is the classical barrier to capture without light. Any error in DD-RSH-CAM's gap passes into these energies. Stiff modes rule the phonons' mean energy, so the Huang–Rhys factor is a lower bound. This isn't the light of a transition within Ti's own d or f shells, which wasn't calculated. This hybrid's light, as it's calculated here, wasn't checked against measurement.", "Where Ti has a partly filled d or f shell, its levels are less sure, since its starting structures and spins come from semilocal functionals, and a hybrid too can misplace such a shell.", "These further numbers aren't settled. By DD-RSH-CAM's own states, at +4, +3, +2, +1, 0, −1, −2, −3 and −4, (+1/0) lies 0.11 eV inside the conduction band."]}, "run_times": ["HSE06 single point, with a search for lower states, in our DFT code (54 atoms): 16 s on one H200.", "HSE06 relaxation, with a search for lower states, in our DFT code (54 atoms): 15 s on one H200.", "HSE06 band edges of the host in our DFT code (2 atoms): 9 s on 16 vCPUs (AMD EPYC).", "HSE06 relaxation, with a search for lower states, in our DFT code, 13 runs (54 to 55 atoms): 269 to 6,969 s each on 8 vCPUs (AMD EPYC, Intel Xeon).", "DD-RSH-CAM single point, with a search for lower states, in our DFT code (54 atoms): 28 s on one H100.", "DD-RSH-CAM relaxation, with a search for lower states, in our DFT code (54 atoms): 15 s on one H200.", "DD-RSH-CAM band edges of the host in our DFT code (2 atoms): 7 s on 16 vCPUs (AMD EPYC).", "DD-RSH-CAM relaxation, with a search for lower states, in our DFT code, 12 runs (54 to 55 atoms): 318 to 7,269 s each on 8 vCPUs (AMD EPYC, Intel Xeon).", "HSE06 single point, with a search for lower states, in our DFT code (55 atoms): 585 s on 8 vCPUs (Intel Xeon).", "DD-RSH-CAM single point, with a search for lower states, in our DFT code (55 atoms): 1,222 s on 8 vCPUs (Intel Xeon).", "HSE06 single point of a reference in our DFT code (2 atoms): 21 s on 8 vCPUs (AMD EPYC).", "r²SCAN+rVV10 single point, with a search for lower states, in our DFT code, 3 runs (54 to 55 atoms): 56 to 280 s each on 8 vCPUs (AMD EPYC, Intel Xeon).", "r²SCAN+rVV10 single point of a reference in our DFT code (2 atoms): 5 s on 8 vCPUs (AMD EPYC)."]}